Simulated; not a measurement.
{"formula": "GeSi3O8", "space_group": "P3_221", "property": "point defect", "of": {"defect": "interstitial Si"}, "method": {"name": "DD-RSH-CAM supercell at one k-point, with the atoms held where r²SCAN left them after a search in PBEsol, and corrected for its size", "program": "VASP 6.6.1, with our DFT code for the band gap and the permittivities, and pydefect 0.10.1 for the correction", "known_error": "This sort of defect wasn't checked systematically, but donors' levels deeper than 0.1 eV were 0.4 eV from measured ones on average, and anion vacancies' 0.2 eV."}, "notes": ["Charges from +4 to 0 were calculated, in a supercell of 72 atoms whose images lie 9.9 Å apart. There, at one mean-value k-point, away from Γ, VASP relaxed 19 defect structures with PBEsol, and then, with r²SCAN, the best at each charge that the defect held. A relaxation stops, often at its first step in the second functional, once it is predicted to gain under 4 meV more in the first or 8 meV in the second, and that gain is counted. One that runs out of steps may have up to 50 meV left. The size correction (after Kumagai and Oba) uses a static permittivity of 4.7 to 5.0 by axis.", "Each charge's spin was chosen in PBEsol, at a k-point that splits degenerate levels, so a higher one may be the true one. Only its likeliest places were calculated, so a lower one may have been missed. Only the nearest neighbours are listed, so longer bonds may be left out.", "The remaining notes are on the crystal's structure and ground state.", "The gap in r²SCAN is typically 20 to 30% too narrow, by our tests."], "caution": "Some of these results are doubtful; see the notes after them.", "structure": {"cell": {"a": 9.877, "c": 5.465}, "sites": [["Ge", "3a", 0.2359, 0, "2/3"], ["Si", "3a", 0.7296, 0, "2/3"], ["Si", "6c", 0.232, 0.5026, 0.6811], ["O", "6c", 0.0582, 0.8527, 0.5585], ["O", "6c", 0.0658, 0.3701, 0.5717], ["O", "6c", 0.1408, 0.7072, 0.2306], ["O", "6c", 0.2095, 0.6407, 0.7957]], "relaxed_in": "r²SCAN", "starting_structure": "an ordered model of a disordered alloy, made by putting other elements into a structure from the Materials Project or the Crystallography Open Database and relaxing it with the learned potential PET-OMat"}, "values": {"host_band_gap_eV": 9.96, "stable_charges": [4, 3, 2, 1, 0], "further_charges_may_be_stable": true, "transition_levels": [{"charges": "+4/+3", "above_valence_band_eV": 2.32, "below_conduction_band_eV": 7.64}, {"charges": "+3/+2", "above_valence_band_eV": 3.86, "below_conduction_band_eV": 6.11}, {"charges": "+2/+1", "above_valence_band_eV": 5.64, "below_conduction_band_eV": 4.33}, {"charges": "+1/0", "above_valence_band_eV": 5.89, "below_conduction_band_eV": 4.07}]}, "ground_state": {"method": "r²SCAN", "program": "our DFT code", "energy_above_hull_meV_per_atom": 22, "magnetic_order": "none"}, "notes_on_the_results": {"notes": ["VASP then ran DD-RSH-CAM on five of the defect's structures and on the perfect cell, with the atoms held. Those are the states that were stable in r²SCAN or might become so, and the hybrid hasn't tested any other charge. The valence-band top is the perfect cell's highest level, moved by r²SCAN's step from its k-point to the true top, and the gap of 10.0 eV is DD-RSH-CAM's by our DFT code. DD-RSH-CAM's share of exact exchange falls from 100% at short range to 40% at long range, which is the inverse of the crystal's electronic permittivity, and is half way between at 0.3 Å.", "As the Fermi level rises through the gap, the defect's charge goes from +4 to +3, then +2, then +1, then 0. (+4/+3) lies 2.32 eV above the valence-band top and 7.64 eV below the conduction-band bottom. (+3/+2) lies 3.86 eV above the valence-band top and 6.11 eV below the conduction-band bottom. (+2/+1) lies 5.64 eV above the valence-band top and 4.33 eV below the conduction-band bottom. (+1/0) lies 5.89 eV above the valence-band top and 4.07 eV below the conduction-band bottom. No negative state was found to be stable in the gap.", "Counting from the valence-band top, the study from r²SCAN's energies, in HSE06's gap of 7.0 eV, has (+3/+2) at 2.58 eV; (+2/+1) at 3.61 eV; (+1/0) at 3.94 eV. That puts (+3/+2) 4.39 eV, (+2/+1) 3.36 eV and (+1/0) 3.03 eV below HSE06's conduction-band bottom.", "At a charge of +2, it has 3 O at 1.56 to 1.79 Å, and one Ge atom has moved 1.4 Å away from it. At a charge of +1, with one unpaired electron and 46% of the atoms' spin on one Ge, it has 3 O at 1.56 to 1.90 Å, and one O atom has moved 1.4 Å off its site. At a charge of +3, with one unpaired electron and 65% of the atoms' spin on one Ge and one O, it has 5 O at 1.59 to 1.91 Å, and one Ge atom has moved 1.9 Å away from it. At a charge of 0, it has 1 O at 1.62 Å, and one O atom has moved 1.0 Å off its site. At a charge of +4, it has 5 O at 1.58 to 1.83 Å, and one Si atom has moved 1.8 Å away from it.", "At a charge of +1, DD-RSH-CAM leaves a force of 1.5 eV/Å, net of any in the perfect cell, on an atom, so that state might gain up to some tenths of an eV by relaxing.", "At a charge of 0 at least one starting structure didn't settle, or rearranged the whole cell, and is left out. No run was made at a negative charge, since the search stops where PBEsol shows no level of the defect's own for more electrons, so such a state isn't ruled out.", "In the study in r²SCAN, the last hole at a charge of +4 is bound hardly more deeply, if at all, than one that traps itself in the perfect crystal, which gains 0.75 eV with its self-interaction avoided. So it may belong or pass to the host, and that charge may not be stable. In our tests on nine oxides of Zn, Cd or main-group metals, DD-RSH-CAM's gap was always wider than the measured one, by 0.7 eV on average. So this gap may be too wide, and levels may lie nearer one edge or both than is given."]}, "run_times": {"this_property": ["Our DFT code, r²SCAN DFPT permittivity and Born charges with their ground state (36 atoms, 36 k-points, 36-point k-mesh for the density and further k-points of its own for the field's response): 36 s on 16 vCPUs (AMD EPYC).", "Our DFT code, RPA@r²SCAN dielectric matrix at one q-point with its ground state (36 atoms, 2 k-points, 1,926 empty bands, 150 eV screening cutoff): 79 s on 16 vCPUs (AMD EPYC).", "Our DFT code, DD-RSH-CAM single point (36 atoms, 16 k-points): 77 s on 16 vCPUs (AMD EPYC).", "Our DFT code, DD-RSH-CAM's screened stand-in single point with band energies (36 atoms, 16 k-points, bands at 1 k-point): 88 s on 16 vCPUs (AMD EPYC).", "Our DFT code, r²SCAN single point (36 atoms, 36 k-points): 25 s on 4 vCPUs (AMD EPYC).", "Our DFT code, HSE06 single point with band energies (36 atoms, 16 k-points, bands at 1 k-point): 73 s on 16 vCPUs (AMD EPYC).", "Our DFT code, r²SCAN single point with band energies (36 atoms, 45 k-points, bands at 4 k-points): 38 s on 4 vCPUs (AMD EPYC).", "Our DFT code, r²SCAN DFPT Γ-point phonons, permittivity and Born charges with their ground state (36 atoms, 36 k-points, 36-point k-mesh for the density and further k-points of its own for the field's response): 1.9 min on 16 vCPUs (AMD EPYC).", "pydefect, finite-size charge corrections, 22 runs: 2 to 3 s each on 4 vCPUs (AMD EPYC), summing to 56 s.", "Its runs, timed or not, include those on the perfect crystal, and the semilocal search for the defect's structures."]}}